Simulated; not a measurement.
{"formula": "Mg5PdCu4", "space_group": "P4/mmm", "property": "optical response and colour of a metal", "method": {"name": "r²SCAN", "program": "dft", "known_error": "In our tests on 21 metals, its reflectance near 633 nm missed the measured one by 4 percentage points in the median, but by 19 to 28 in copper, TiN and AuAl₂, and in an earlier test by 38 in VN."}, "notes": ["The spectrum is that of independent particles, without local fields or spin–orbit coupling. The free electrons' damping isn't calculated, but taken as 0.1 eV. The transitions between bands are smeared by 0.1 eV, and their lifetimes, which would smooth peaks and dips, are left out.", "A reflectance is a flat surface's at normal incidence, and the colour is that of its mirror reflection in daylight. They and ε are means over polarisations. The film is free-standing and has that mean ε, and the sunlight is AM1.5G. The sphere is far smaller than the wavelength, and a value for a range is a mean over photon energy. The dip is the lowest clear local minimum from 390 to 750 nm, and its place is only rough.", "r²SCAN puts the filled d bands of Cu too high, so any transitions from them begin too low, in a true metal by some tenths of an eV.", "The lowest plasmon is taken as the first energy at which ε₁ rises through zero with an ε₂ under 2, or under 5 if that zero is sharp. The strongest peak of energy loss can lie far higher. Over 8 eV ε₁ often grazes zero, so the plasmon can be many eV wide, and another zero could have counted. Its energy hasn't been tested against measurement."], "values": {"unscreened_plasma_energy_of_free_electrons_eV": 7.78, "least_unscreened_plasma_energy_over_polarisations_eV": 7.3, "polarisation_of_plasmon_and_onset": "none, as they are those of the mean ε", "lowest_plasmon_eV": 11.84, "interband_onset_eV": null, "reflectance_percent": {"450 nm": 73, "550 nm": 79, "633 nm": 76, "650 nm": 75}, "permittivity_at_633_nm": {"ε1": -17, "ε2": 15}, "dip_in_reflectance": {"wavelength_nm": 660, "reflectance_percent": 75}, "interband_ε2": {"0.5 eV": 67, "0.75 eV": 39, "1 eV": 18, "1.25 eV": 11, "1.5 eV": 12, "2 eV": 14, "3 eV": 5.4, "5 eV": 3.2}, "plasmonic_quality_−ε1/ε2_at_633_nm": 1.1, "colour_CIELAB": {"L*": 91, "a*": -3, "b*": 3, "C*": 5}, "sunlight_absorbed_by_an_opaque_piece_percent": 18, "daylight_through_a_10_nm_film_percent": 28, "width_of_hyperbolic_range_eV": 0.0, "absorption_of_a_small_sphere_in_water_um2_per_um3": {"400 to 700 nm": 17, "700 to 1350 nm": 2.3}, "mean_interband_ε2_from_800_to_2500_nm": 26}, "structure": {"cell": {"a": 3.133, "c": 15.601}, "sites": [["Mg", "1a", 0, 0, 0], ["Mg", "2g", 0, 0, 0.199], ["Mg", "2g", 0, 0, 0.399], ["Pd", "1d", 0.5, 0.5, 0.5], ["Cu", "2h", 0.5, 0.5, 0.0993], ["Cu", "2h", 0.5, 0.5, 0.2981]], "relaxed_in": "r²SCAN", "starting_structure": "a calculated one from the Alexandria database"}, "ground_state": {"method": "r²SCAN", "program": "dft", "energy_above_hull_meV_per_atom": 52, "magnetic_order": "none"}, "notes_on_the_results": {"notes": ["The free electrons' plasma energy is 7.78 eV (8.0 across c and 7.3 along c). With the transitions between bands, the lowest plasmon lies at 11.84 eV, where the mean ε₁ rises through zero and ε₂, with the free electrons' part, is 1.1.", "Up to 8 eV, the mean ε₂ of the transitions between bands has a local peak of 14 at 2.0 eV. It is already over 1 at 0.3 eV, the lowest energy that is looked at, so no onset is given. A clear window, in which it stays under 1 just above the plasmon, is looked for only where the plasmon lies under 5 eV.", "At 633 nm, depending on the polarisation, it reflects 73% across c and 81% along c, a contrast of 8 points.", "The absorption of a small sphere of it in water has no strong, clear peak between 0.5 and 5 eV, but rises to 164 μm² per μm³ by 5 eV. The sphere's plasmon needs ε₁ near −3.5 and a small ε₂."]}, "run_times": {"this_property": ["r²SCAN single point with independent-particle optics (10 atoms, 392 k-points, 127 bands, k·p interpolation between the k-points): 2.1 min on 4 vCPUs (AMD EPYC)."]}}